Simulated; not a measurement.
{"formula": "Hf3Pt4Bi2Sb2", "space_group": "I-42m", "property": "band gap under pressure", "method": {"name": "r²SCAN, from cells of slightly less and more volume with the shape and atoms relaxed, at 0 K", "program": "dft", "known_error": "In our tests of r²SCAN on nine mostly stiff crystals without moments, the gap's dE/d ln V was on average 1.0 eV from the measured one and its dE/dP 7 meV per GPa, though a soft crystal's error per GPa can be many times that."}, "notes": ["The slopes leave out spin–orbit coupling, which can change them.", "The remaining notes are on the crystal's structure and ground state.", "Without spin–orbit coupling, the gap in r²SCAN of a compound of Pb, Bi or Po can be far wider than the real one, as it is in PbTe and Bi₂Te₃."], "values": {"gap_slope_with_pressure_meV_per_GPa": 26.6, "gap_slope_with_log_volume_eV": -3.2, "least_direct_gap_slope_with_log_volume_eV": -5.12, "hydrostatic_bulk_modulus_GPa": 120}, "structure": {"cell": {"a": 6.406, "c": 12.699}, "sites": [["Hf", "2a", 0, 0, 0], ["Hf", "4d", 0, 0.5, 0.25], ["Pt", "8i", 0.2323, 0.2323, 0.1354], ["Bi", "4c", 0, 0.5, 0], ["Sb", "4e", 0, 0, 0.2668]], "relaxed_in": "r²SCAN", "starting_structure": "a calculated one from the Open Quantum Materials Database"}, "ground_state": {"method": "r²SCAN", "program": "dft", "energy_above_hull_meV_per_atom": 21, "band_gap_eV": 0.54, "band_gap_with_spin_orbit_eV": 0.54, "magnetic_order": "none"}, "notes_on_the_results": {"notes": ["With 2% less and more volume (steps of 0.02 in ln V), and the shape and atoms relaxed, the pressure changes by +2.52 and −2.28 GPa, which is a bulk modulus of 120 GPa. Each 1% of volume changes a by 0.32% and c by 0.35%.", "The r²SCAN gap changes by +64 meV when squeezed and by −64 meV when stretched, so dE/d ln V is −3.20 eV and dE/dP is 26.6 meV per GPa.", "The least direct gap changes by +105 meV when squeezed and by −99 meV when stretched, so its dE/d ln V is −5.12 eV and its dE/dP is 42.6 meV per GPa."]}, "run_times": {"this_property": ["r²SCAN relaxation in a fixed cell, 5 runs (11 atoms, 147 k-points): from 13 s (2 steps) to 21 s (4 steps) on 16 vCPUs (AMD EPYC), summing to 80 s.", "r²SCAN single point with band energies, 3 runs (11 atoms, 5×5×5 k-mesh, bands at 33 k-points): 43 to 45 s each on 4 vCPUs (AMD EPYC), summing to 2.2 min.", "Together these used 30 vCPU-minutes."]}}